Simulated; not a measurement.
{"formula": "Cu3PSe2S2", "space_group": "Pmn2_1", "property": "infrared spectrum", "method": {"name": "r²SCAN, from the harmonic vibrations at Γ and the Born charges", "program": "dft", "known_error": "In our tests of r²SCAN on 200 measured infrared and Raman lines of 41 crystals, half of the frequencies were within 1.6% and nine in ten within 7%, soft ones worst, but no intensity was compared with a measurement."}, "notes": ["By symmetry, the optical modes are 10A2, seen in Raman spectra alone; and 13A1 + 9B1 + 13B2, seen in both Raman and infrared spectra.", "Only a few kinds of bond are examined in naming a mode's motion, so it may also stretch others.", "The lines are at their harmonic, transverse frequencies. Stability away from Γ wasn't calculated. Intensities are areas, averaged over directions and for a mole of the formula as it's written. A relative one has the largest as 100, and is null where symmetry forbids the line. Brackets give the direction of the field that is absorbed. Only the main shares of the kinetic energy are given.", "The remaining notes are on the crystal's structure and ground state.", "r²SCAN puts Cu's and Ag's filled d levels too high, so such a compound's gap is typically 0.6 to 1.1 eV too narrow, and can close."], "structure": {"cell": {"a": 7.371, "b": 6.509, "c": 6.238}, "sites": [["Cu", "2a", 0, 0.1721, 0], ["Cu", "4b", 0.2476, 0.3406, 0.4621], ["P", "2a", 0, 0.8188, 0.492], ["Se", "2a", 0, 0.1435, 0.6127], ["Se", "2a", 0, 0.8241, 0.1311], ["S", "4b", 0.2348, 0.6623, 0.6016]], "relaxed_in": "r²SCAN", "starting_structure": "a calculated one from the Materials Project"}, "values": {"infrared_active_lines": 35, "strongest_line_cm-1": 414, "its_intensity_km_per_mol": 474, "total_intensity_km_per_mol": 1182, "highest_polar_longitudinal_frequency_cm-1": 434, "lines": [{"frequency_cm-1": 51, "symmetry": "A2", "relative_intensity": null, "raman_active": true, "kinetic_energy": "Cu 56%, Se 43%"}, {"frequency_cm-1": 65, "symmetry": "A1 (∥ c)", "relative_intensity": 0, "raman_active": true, "kinetic_energy": "Cu 66%, Se 20%"}, {"frequency_cm-1": 66, "symmetry": "B2 (∥ b)", "relative_intensity": 0, "raman_active": true, "kinetic_energy": "Cu 71%, Se 26%"}, {"frequency_cm-1": 67, "symmetry": "A1 (∥ c)", "relative_intensity": 0, "raman_active": true, "kinetic_energy": "Cu 63%, Se 35%"}, {"frequency_cm-1": 68, "symmetry": "A2", "relative_intensity": null, "raman_active": true, "kinetic_energy": "Cu 73%, S 20%"}, {"frequency_cm-1": 69, "symmetry": "B1 (∥ a)", "relative_intensity": 0, "raman_active": true, "kinetic_energy": "Cu 75%"}, {"frequency_cm-1": 78, "symmetry": "B1 (∥ a)", "relative_intensity": 1, "raman_active": true, "kinetic_energy": "Cu 75%, Se 16%"}, {"frequency_cm-1": 84, "symmetry": "A2", "relative_intensity": null, "raman_active": true, "kinetic_energy": "Cu 78%, S 16%"}, {"frequency_cm-1": 93, "symmetry": "B2 (∥ b)", "relative_intensity": 0, "raman_active": true, "kinetic_energy": "Cu 63%, Se 32%"}, {"frequency_cm-1": 96, "symmetry": "A2", "relative_intensity": null, "raman_active": true, "kinetic_energy": "Cu 72%"}, {"frequency_cm-1": 99, "symmetry": "B2 (∥ b)", "relative_intensity": 0, "raman_active": true, "kinetic_energy": "Cu 53%, Se 31%"}, {"frequency_cm-1": 105, "symmetry": "A1 (∥ c)", "relative_intensity": 0, "raman_active": true, "kinetic_energy": "Cu 62%, Se 23%"}, {"frequency_cm-1": 115, "symmetry": "B1 (∥ a)", "relative_intensity": 2, "raman_active": true, "kinetic_energy": "Cu 76%"}, {"frequency_cm-1": 118, "symmetry": "A1 (∥ c)", "relative_intensity": 0, "raman_active": true, "kinetic_energy": "Cu 79%, Se 15%"}, {"frequency_cm-1": 136, "symmetry": "B2 (∥ b)", "relative_intensity": 0, "raman_active": true, "kinetic_energy": "Cu 92%"}, {"frequency_cm-1": 147, "symmetry": "A1 (∥ c)", "relative_intensity": 1, "raman_active": true, "kinetic_energy": "Cu 50%, Se 44%"}, {"frequency_cm-1": 152, "symmetry": "B2 (∥ b)", "relative_intensity": 5, "raman_active": true, "kinetic_energy": "Cu 53%, Se 40%"}, {"frequency_cm-1": 161, "symmetry": "B1 (∥ a)", "relative_intensity": 6, "raman_active": true, "kinetic_energy": "Cu 63%, S 15%"}, {"frequency_cm-1": 161, "symmetry": "A2", "relative_intensity": null, "raman_active": true, "kinetic_energy": "S 38%, Cu 24%, P 22%"}, {"frequency_cm-1": 165, "symmetry": "B2 (∥ b)", "relative_intensity": 0, "raman_active": true, "kinetic_energy": "Cu 50%, Se 44%"}, {"frequency_cm-1": 172, "symmetry": "A1 (∥ c)", "relative_intensity": 1, "raman_active": true, "kinetic_energy": "Cu 52%, Se 42%"}, {"frequency_cm-1": 173, "symmetry": "A2", "relative_intensity": null, "raman_active": true, "kinetic_energy": "Se 51%, Cu 44%"}, {"frequency_cm-1": 181, "symmetry": "A1 (∥ c)", "relative_intensity": 1, "raman_active": true, "kinetic_energy": "Se 68%, Cu 31%"}, {"frequency_cm-1": 183, "symmetry": "B2 (∥ b)", "relative_intensity": 0, "raman_active": true, "kinetic_energy": "Se 71%, Cu 28%"}, {"frequency_cm-1": 188, "symmetry": "B1 (∥ a)", "relative_intensity": 0, "raman_active": true, "kinetic_energy": "Se 46%, Cu 24%, S 21%"}, {"frequency_cm-1": 201, "symmetry": "A1 (∥ c)", "relative_intensity": 1, "raman_active": true, "kinetic_energy": "Se 69%, Cu 30%"}, {"frequency_cm-1": 202, "symmetry": "A2", "relative_intensity": null, "raman_active": true, "kinetic_energy": "Se 63%, Cu 24%"}, {"frequency_cm-1": 203, "symmetry": "B1 (∥ a)", "relative_intensity": 0, "raman_active": true, "kinetic_energy": "Se 72%, Cu 19%"}, {"frequency_cm-1": 204, "symmetry": "B2 (∥ b)", "relative_intensity": 0, "raman_active": true, "kinetic_energy": "Se 72%, Cu 28%"}, {"frequency_cm-1": 268, "symmetry": "A2", "relative_intensity": null, "raman_active": true, "kinetic_energy": "S 78%"}, {"frequency_cm-1": 268, "symmetry": "A1 (∥ c)", "relative_intensity": 0, "raman_active": true, "kinetic_energy": "S 63%, Se 20%"}, {"frequency_cm-1": 269, "symmetry": "B1 (∥ a)", "relative_intensity": 2, "raman_active": true, "kinetic_energy": "S 83%"}, {"frequency_cm-1": 270, "symmetry": "B2 (∥ b)", "relative_intensity": 0, "raman_active": true, "kinetic_energy": "S 57%, Se 22%, P 18%"}, {"frequency_cm-1": 286, "symmetry": "B2 (∥ b)", "relative_intensity": 0, "raman_active": true, "kinetic_energy": "S 90%"}, {"frequency_cm-1": 288, "symmetry": "A1 (∥ c)", "relative_intensity": 2, "raman_active": true, "kinetic_energy": "S 81%"}, {"frequency_cm-1": 295, "symmetry": "A1 (∥ c)", "relative_intensity": 5, "raman_active": true, "kinetic_energy": "S 79%"}, {"frequency_cm-1": 296, "symmetry": "A2", "relative_intensity": null, "raman_active": true, "kinetic_energy": "S 84%"}, {"frequency_cm-1": 306, "symmetry": "B1 (∥ a)", "relative_intensity": 0, "raman_active": true, "kinetic_energy": "S 87%"}, {"frequency_cm-1": 306, "symmetry": "B2 (∥ b)", "relative_intensity": 0, "raman_active": true, "kinetic_energy": "S 80%"}, {"frequency_cm-1": 372, "symmetry": "A1 (∥ c)", "relative_intensity": 41, "raman_active": true, "kinetic_energy": "P 84%", "motion": "stretches P–Se"}, {"frequency_cm-1": 403, "symmetry": "B2 (∥ b)", "relative_intensity": 30, "raman_active": true, "kinetic_energy": "P 82%", "motion": "stretches P–Se"}, {"frequency_cm-1": 414, "symmetry": "B1 (∥ a)", "relative_intensity": 100, "raman_active": true, "kinetic_energy": "P 61%, S 39%", "motion": "stretches P–S"}, {"frequency_cm-1": 418, "symmetry": "A1 (∥ c)", "relative_intensity": 21, "raman_active": true, "kinetic_energy": "P 60%, S 37%", "motion": "stretches P–S"}, {"frequency_cm-1": 425, "symmetry": "A2", "relative_intensity": null, "raman_active": true, "kinetic_energy": "P 61%, S 39%", "motion": "stretches P–S"}, {"frequency_cm-1": 427, "symmetry": "B2 (∥ b)", "relative_intensity": 24, "raman_active": true, "kinetic_energy": "P 63%, S 34%", "motion": "stretches P–S and P–Se"}]}, "ground_state": {"method": "r²SCAN", "program": "dft", "energy_above_hull_meV_per_atom": 19, "magnetic_order": "none"}, "notes_on_the_results": {"notes": ["The Born charges, as means over directions and each element's atoms, are 0.69 for Cu, 2.53 for P, −1.00 for Se and −1.29 for S. A line's dipole needn't follow from the mean Born charges, since their principal values run from 0.45 to 0.98 for Cu, from −1.92 to −0.42 for Se and from −2.32 to −0.59 for S."]}, "run_times": {"this_property": ["r²SCAN DFPT Γ-point phonons, permittivity and Born charges with their ground state (16 atoms, 96 k-points, 504-point k-mesh for the density and further k-points of its own for the field's response): 4.5 min on 16 vCPUs (AMD EPYC)."]}}